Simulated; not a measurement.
{"formula": "Ba3LaTi2O9", "space_group": "P-3m1", "property": "magnetic ground state among collinear orders", "method": {"name": "r²SCAN", "program": "dft", "known_error": "On oxides and halides that come out as metals without a U in our tests, it told rightly whether a magnet has a net moment or is an antiferromagnet in 25 of 44, and gave moments to 32 of 38 that have no magnetic order. Its competing phases and elements may have used any of our builds. Put on one zero, their energies agreed within 0.13 meV per atom in nine of ten, but about one magnetic run in fifty ended in another state."}, "notes": ["The moments are spins alone, and a site's is that within a sphere whose radius is about 0.4 of its atom's shortest bond.", "A label such as O1 counts that element's sites, in the structure's order.", "r²SCAN can give a metal moments that are too large, or that the real one lacks, and can choose the wrong order."], "caution": "Some of these results are doubtful; see the notes after them.", "values": {"magnetic_order": "ferromagnetic", "kind_of_order_is_decided_in_this_method": false, "net_moment_μB_per_formula_unit": 1.0, "magnetisation_T": 0.051, "site_moments_μB": {"O1": 0.24, "O2": 0.05}, "spin_polarisation_at_fermi_level_percent": -100, "whole_band_gap_of_the_insulating_spin_eV": 3.49, "list_of_orders": [{"order": "parallel spins", "energy_meV_per_magnetic_atom": 0}, {"order": "spins opposed in none of the O1–O1 pairs at 2.95 Å, none at 5.90 Å and all at 7.53 Å", "energy_meV_per_magnetic_atom": 1.4}, {"order": "spins opposed in 1/3 of the O1–O1 pairs at 2.95 Å, 2/3 at 5.90 Å and none at 7.53 Å (0.2 μB on only 2/3 of the O)", "energy_meV_per_magnetic_atom": 15.5}, {"order": "no moments", "energy_meV_per_magnetic_atom": 24}]}, "structure": {"cell": {"a": 5.895, "c": 7.529}, "sites": [["Ba", "1a", 0, 0, 0], ["Ba", "2d", "1/3", "2/3", 0.293], ["La", "1b", 0, 0, 0.5], ["Ti", "2d", "1/3", "2/3", 0.83], ["O", "3e", 0.5, 0, 0], ["O", "6i", 0.1777, 0.8223, 0.6993]], "relaxed_in": "r²SCAN", "starting_structure": "a calculated one from the Alexandria database"}, "ground_state": {"method": "r²SCAN", "program": "dft", "energy_above_hull_meV_per_atom": 94}, "notes_on_the_results": {"notes": ["By their coarse meshes of k-points, the list's energies can be several meV off.", "The polarisation is averaged over about 0.1 eV, and is negative since it favours the minority spin.", "The magnetic order is undecided, since the lowest states are too close to rank with confidence. One of them has opposed spins and no net moment, and the values are for another.", "This is the lowest state found from 11 collinear starts. The list's distances and energies, per magnetic atom, are from rougher runs with fewer k-points, on the structure relaxed from parallel spins. With the full k-points, and relaxed only where that promised a gain, the best other state lies 1.0 meV per magnetic atom higher. The list leaves out further states, from +26 up. The atoms that count as magnetic here are 1/3 of the O.", "The ground state's Fermi level lies about 0.2 eV below a gap of about 3.0 eV, with 1 hole between them for every 15 atoms. It is a half-metal, with its gap in the majority spin. The crystal's carriers and moments are those of holes in its anions' p bands. A functional without exact exchange spreads such holes too far, and so can a hybrid on the same symmetric structure. A real crystal would probably trap them, on single anions or in bonds between two, and not be a magnetic metal."]}}